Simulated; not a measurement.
{"formula": "C3H5LiO2", "space_group": "P2_1/c", "property": "orbital make-up of the electronic states", "method": {"name": "r²SCAN+rVV10, with Löwdin's projections of the states", "program": "our DFT code", "known_error": "In our tests on 61 crystals, our DFT code and VASP agreed within 0.05 eV on a centre and 1 point on a share nine times in ten, but another choice of orbitals often changes a share by 10 to 60% of itself, and typically moves a centre by 0.1 eV, or by 0.3 for an early metal's d and 0.7 for a metal's p."}, "notes": ["Our DFT code projects the states on free atoms' orbitals, made orthogonal by Löwdin's method, and our own script averages over energy, so counts and shares are approximate.", "A shell's centre is the mean energy of the middle 80% of its filled states, over all its element's atoms, and its marks are the means around their 10% and 90% points. Its count includes its share of the bonds, so a formally empty shell has one too.", "What a shell has below the lowest energy that is counted, as in the 2s bands of N, O and F, is left out, so its count can be short.", "Energies are from the valence-band top, and states are counted down to −12 eV. A shell may have gaps between its marks, so its centre is a mean and needn't be a level. Weight in a distant band can pull a mark far out, and the centre too.", "The shares of the highest filled and the lowest empty state are means over any states that are degenerate with them. Those within 0.3 eV can differ, since a flatter band nearby can outweigh that state.", "The rest of the states lies in shells that aren't named, such as most elements' outer s, or in no orbital, as between the atoms. Most metals' empty p shells aren't projected on, so their neighbours' counts and shares take in part of that weight.", "The remaining notes are on the crystal's structure and ground state.", "The gap in r²SCAN+rVV10 is typically 20 to 30% too narrow, by our tests."], "structure": {"cell": {"a": 9.455, "b": 4.931, "c": 8.365, "beta": 93.25}, "sites": [["Li", "4e", 0.0061, 0.1001, 0.3553], ["H", "4e", 0.2147, 0.1639, 0.133], ["H", "4e", 0.3188, 0.7027, 0.2007], ["H", "4e", 0.3194, 0.1903, 0.9696], ["H", "4e", 0.4268, 0.7276, 0.0368], ["H", "4e", 0.4525, 0.5453, 0.6997], ["C", "4e", 0.1512, 0.5932, 0.4413], ["C", "4e", 0.2675, 0.0424, 0.0439], ["C", "4e", 0.3725, 0.6541, 0.6254], ["O", "4e", 0.0868, 0.0472, 0.833], ["O", "4e", 0.1214, 0.6624, 0.9678]], "relaxed_in": "r²SCAN+rVV10", "starting_structure": "a measured one from the Crystallography Open Database"}, "values": {"filled_shells": {"H 1s": {"electrons_per_atom": 0.7, "centre_eV": -4.09, "lower_mark_eV": -9.7, "upper_mark_eV": -1.8}, "C 2p": {"electrons_per_atom": 2.7, "centre_eV": -3.94, "lower_mark_eV": -7.1, "upper_mark_eV": -1.6}, "O 2p": {"electrons_per_atom": 4.8, "centre_eV": -2.45, "lower_mark_eV": -6.3, "upper_mark_eV": -0.1}}, "shares_within_0.3_eV_of_the_valence_band_top_percent": {"O 2p": 89, "C 2p": 7, "H 1s": 2, "the rest": 2}, "shares_within_0.3_eV_of_the_conduction_band_bottom_percent": {"C 2p": 50, "O 2p": 29, "H 1s": 11, "the rest": 11}, "shares_of_the_highest_filled_state_percent": {"O 2p": 91, "C 2p": 5, "H 1s": 2, "the rest": 2}, "shares_of_the_lowest_empty_state_percent": {"C 2p": 48, "O 2p": 29, "H 1s": 13, "the rest": 11}}, "ground_state": {"method": "r²SCAN+rVV10", "program": "our DFT code", "energy_above_hull_meV_per_atom": 58, "magnetic_order": "none"}, "notes_on_the_results": {"notes": ["The remaining notes are on the crystal's structure and ground state.", "Its volume ends 5% smaller than in the measured structure from which it began. The calculation leaves out thermal and zero-point expansion."]}, "run_times": {"this_property": ["Our DFT code, r²SCAN+rVV10 single point with density of states (44 atoms, 45 k-points, 462-point k-mesh for the density of states): 42 s on 16 vCPUs (AMD EPYC)."]}}